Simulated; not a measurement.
{"formula": "Cs2AgBiBr6", "space_group": "Fm-3m", "property": "a calculation that gave no result", "of": "the paramagnet's gap, local moments and mass enhancement, from its d electrons' repulsion", "method": {"name": "DFT+DMFT, starting from the crystal as relaxed in r²SCAN+rVV10", "program": "Quantum ESPRESSO 7.5", "settings": {"double_counting": "following", "bands": "pbesol", "kelvin": 600, "anion_u": true}, "in_general": "Dynamical mean-field theory solves open d shells' density–density repulsion by quantum Monte Carlo, without magnetic order, spin–orbit coupling or correlations between atoms. It starts from DFT, with a fixed U lowering anions' p levels. U is from linear response (±0.5 eV), and J 70% of the atom's. Gaps are mostly within 1 eV of measurement (Fe₂O₃'s is nearly doubled), γ within about threefold. Some Mott insulators stay metallic. This calculation starts from PBEsol's bands. In our tests its gaps on r²SCAN's and PBEsol's bands differed by up to about 0.8 eV, either way. On r²SCAN's its γ was lower in 9 of 10 metals, typically by 15%, and so further below measurement in 8. On r²SCAN's bands over a third of the high-spin oxides of Mn, Fe and Co didn't settle, and so got no values. On PBEsol's, the fluoride MnF₂'s gap is 2 to 4 eV too narrow. Quantum ESPRESSO gives the bands and U. TRIQS gives the orbitals and lattice sums, and w2dynamics the Monte Carlo, which TRIQS repeats. Our own scripts run the loop, fit the self-energy, and derive gaps, masses and γ."}, "notes": ["Its times may leave out other runs that it had begun."], "structure": {"cell": {"a": 11.236}, "sites": [["Cs", "8c", 0.25, 0.25, 0.25], ["Ag", "4a", 0, 0, 0], ["Bi", "4b", 0.5, 0.5, 0.5], ["Br", "24e", 0.2472, 0, 0]], "relaxed_in": "r²SCAN+rVV10", "starting_structure": "a calculated one from the Materials Project"}, "notes_on_the_results": {"notes": ["In PBEsol without spin, the d shell of Ag has under 0.25 states in the nearest 1.5 eV of the filled bands or of the empty ones. That is this method's cut-off, so it finds no open shell to correlate."]}, "run_times": {"this_calculation": ["Quantum ESPRESSO, PBEsol ground state with its orbital projections (10 atoms): 22 s on 16 vCPUs (AMD EPYC)."]}}